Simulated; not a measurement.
{"formula": "AgAlSe2", "space_group": "I-42d", "property": "point defect", "of": {"defect": "Si on Al's site"}, "method": {"name": "r²SCAN supercell at one k-point, searched from several starting structures in PBEsol, corrected for its size, and set against HSE06's band edges", "program": "VASP 6.6.1, with our DFT code for the band edges and the permittivity, and pydefect 0.10.1 for the correction", "known_error": "Twenty donors' levels were 0.15 eV from measured ones on average, but the seven deeper than 0.1 eV were 0.4 off and the worst 1.4; formation energies were 0.5 eV off for Schottky and Frenkel pairs, nearly all in halides, and a like calculation of neutral oxygen vacancies was 0.8 eV off."}, "notes": ["Charges from +1 to −1 were calculated, in a supercell of 48 atoms whose images lie 11.0 Å apart. There, at one k-point, VASP relaxed nine defect structures with PBEsol, and then, with r²SCAN, the best at each charge that the defect held. A relaxation stops, often at its first step in the second functional, once it is predicted to gain under 4 meV more in the first or 8 meV in the second, and that gain is counted. One that runs out of steps may have up to 50 meV left. The size correction (after Kumagai and Oba) uses a static permittivity of 8.2 to 8.6 by axis.", "Only the nearest neighbours are listed, so longer bonds may be left out.", "The remaining notes are on the crystal's structure and ground state.", "r²SCAN puts Cu's and Ag's filled d levels too high, so such a compound's gap is typically 0.6 to 1.1 eV too narrow, and can close."], "caution": "Some of these results are doubtful; see the notes after them.", "values": {"host_band_gap_eV": 2.31, "stable_charges": [1, -1], "transition_levels": [{"charges": "+1/-1", "above_valence_band_eV": 2.1, "below_conduction_band_eV": 0.21}], "formation_energy_with_fermi_level_at_valence_band_top_eV": {"+1": -0.61, "0": 1.61, "-1": 3.58}, "formation_energy_with_fermi_level_in_mid_gap_eV": 0.54, "growth_for_these_energies": {"favours_the_defect": "most", "chemical_potentials_from_elements_at_0_K_eV": {"Si": 0.0, "Al": -1.41}, "in_equilibrium_with": ["elemental Ag", "solid SiSe₂ from the Materials Project"]}, "capture_of_a_carrier": {"charge_before": -1, "captures": "hole", "zero_phonon_line_eV": 1.96, "relaxation_energy_eV": 0.77, "mean_phonon_energy_meV": null, "huang_rhys_factor": null, "classical_barrier_to_nonradiative_capture_eV": null, "emission_peak_if_radiative_eV": 1.19, "emission_width_at_300_K_eV": 0.48}}, "structure": {"cell": {"a": 6.001, "c": 10.935}, "sites": [["Ag", "4a", 0, 0, 0], ["Al", "4b", 0, 0, 0.5], ["Se", "8d", 0.2875, 0.25, 0.125]], "relaxed_in": "r²SCAN", "starting_structure": "a measured one from the Crystallography Open Database"}, "ground_state": {"method": "r²SCAN", "program": "our DFT code", "energy_above_hull_meV_per_atom": 0, "magnetic_order": "none"}, "notes_on_the_results": {"notes": ["Aligned by the mean electrostatic potential, HSE06's valence-band top lies 0.42 eV below r²SCAN's, and its conduction-band bottom 0.12 eV above r²SCAN's, whose gap is 1.76 eV with the supercell's settings. Unless it is said below, a deep level stays put while those edges move, so its depth changes by that edge's shift.", "The level (+1/−1) takes more than one electron at once (negative U), and there the charge 0 lies 0.13 eV higher.", "At a charge of +1, it has 4 Se at 2.31 Å, where Al had 4 Se at 2.40 Å. At a charge of −1, it has 3 Se at 2.46 Å and 2 Ag at 2.73 to 2.87 Å, where Al had 4 Se at 2.40 Å, and lies 1.7 Å off the site.", "At a charge of −1 the defect can capture a hole from the valence-band top, which frees 1.96 eV. The atoms then rearrange, by 11.9 amu^½ Å in mass-weighted distance, and give 0.77 eV to phonons, so the emission peaks at 1.19 eV. Of that relaxation, 0.08 eV is the correction for the cell's size, mostly for the ions' polarisation beyond it. The motion and its forces are only those within the cell. An atom moves by 1.5 Å or more, so that distance is too long if a like site lies nearer. By the forces that set off that motion, the phonons' mean energy is 17 meV, and so the Huang–Rhys factor is 46. That makes the band 0.27 eV wide at half its height in the cold, and 0.48 eV at 300 K. The two states' parabolas cross 0.46 eV up, which is the classical barrier to capture without light. Any error in HSE06's gap passes into these energies. This capture is at the level (0/−1), 1.96 eV above the valence-band top and 0.34 eV below the conduction-band bottom. That isn't among the levels above, since the state at a charge of 0 misses being stable by 0.13 eV where it comes nearest. In that state, with one unpaired electron and 68% of the atoms' spin on one Si and three Se, it has 4 Se at 2.42 Å, where Al had 4 Se at 2.40 Å. One pair of parabolas doesn't describe so long a move, so the phonons' energy, the Huang–Rhys factor and the barrier can't be trusted. In our tests in GaN, this method's emission peaks were 0.15 to 0.9 eV too low.", "These further numbers aren't settled. At a charge of 0 the search for a trapped electron found one that is bound by 0.31 eV, but only 24% of it lies on its leading atom. The distortion that traps the electron costs 0.49 eV, so that its light would peak at 1.51 eV.", "With the Fermi level less than 0.61 eV above the valence-band top its energy is below zero, so it would form until it had pushed the Fermi level back."]}, "run_times": {"this_property": ["Our DFT code, r²SCAN single point (8 atoms, 75 k-points): 19 s on 4 vCPUs (Intel Xeon).", "Our DFT code, HSE06 single point with band energies (8 atoms, 75 k-points, bands at 2 k-points): 33 s on 16 vCPUs (Intel Xeon).", "Our DFT code, r²SCAN single point with band energies (8 atoms, 5×5×5 k-mesh, bands at 4 k-points): 10 s on 4 vCPUs (Intel Xeon).", "Our DFT code, r²SCAN DFPT Γ-point phonons, permittivity and Born charges with their ground state (8 atoms, 75 k-points, 672-point k-mesh for the field's response in a reduced basis): 12 min on 16 vCPUs (Intel Xeon).", "pydefect, finite-size charge corrections, 15 runs: 2 to 3 s each on 4 vCPUs (AMD EPYC), summing to 36 s.", "Its runs, timed or not, include those on the perfect crystal, and any on an element, but not those behind its hull of competing phases."]}}